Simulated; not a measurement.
{"formula": "CaZnF4", "space_group": "I4_1/a", "property": "Seebeck coefficient against doping and temperature", "of": {"carriers": "electrons"}, "method": {"name": "Boltzmann equation at a constant relaxation time, on HSE06's bands with spin–orbit coupling, as our own script fitted them to its levels and r²SCAN's", "program": "The DFT code and BoltzTraP2 26.3.1"}, "notes": ["BoltzTraP2 interpolated the bands from 97 k-points that symmetry leaves distinct, and misses further points near the edges by about 2 meV.", "Each mass is that of one parabolic band with as many electrons and the same conductivity or Seebeck coefficient.", "The values without an axis are for grains of all orientations side by side.", "While one sign of carrier conducts, the coefficient depends on how the relaxation time changes with energy, and not on its length. The second set of values has scattering in proportion to the density of states, which in doped crystals missed measurements by more, nearly always falling short, and sometimes had the wrong sign.", "The highest power factor is sought among the dopings of 10¹⁷ to 10²¹ per cm³ that give the coefficient the carriers' own sign, and leave the Fermi level within 0.5 eV of the gap.", "Doping only moves the Fermi level in the static crystal's bands, which is crude at 10²¹ per cm³. Phonon drag and polarons are left out, and whether the crystal can be so doped or so heated isn't calculated.", "The remaining notes are on the crystal's structure and ground state.", "The gap of a halide in r²SCAN is typically 25 to 35% too narrow, by our tests."], "caution": "Some of these results are doubtful; see the notes after them.", "structure": {"origin_choice": 2, "cell": {"a": 5.256, "c": 10.988}, "sites": [["Ca", "4a", 0, 0.25, 0.125], ["Zn", "4b", 0, 0.25, 0.625], ["F", "16f", 0.1795, 0.0095, 0.2857]], "relaxed_in": "r²SCAN", "starting_structure": "a measured one from the Crystallography Open Database"}, "values": {"net_doping_per_cm3": [1e+18, 1e+19, 1e+20, 1e+21], "seebeck_coefficient_microvolt_per_K": {"300 K": [-420, -228, -77, null], "600 K": [-510, -314, -136, null], "900 K": [-563, -366, -180, null]}, "seebeck_coefficient_with_scattering_by_density_of_states_microvolt_per_K": {"300 K": [-370, -184, -52, null], "600 K": [-462, -268, -100, null], "900 K": [-515, -318, -137, null]}, "seebeck_coefficient_by_axis_microvolt_per_K": {"a": {"300 K": [-420, -228, -77, null], "600 K": [-510, -314, -136, null], "900 K": [-563, -366, -179, null]}, "c": {"300 K": [-420, -228, -77, null], "600 K": [-510, -314, -136, null], "900 K": [-564, -366, -180, null]}}, "conductivity_over_relaxation_time_1e18_per_ohm_m_s": {"300 K": [0.049, 0.49, 4.8, null], "600 K": [0.048, 0.48, 4.7, null], "900 K": [0.047, 0.47, 4.6, null]}, "conductivity_over_relaxation_time_by_axis_1e18_per_ohm_m_s": {"a": {"300 K": [0.05, 0.5, 4.9, null], "600 K": [0.049, 0.49, 4.8, null], "900 K": [0.048, 0.48, 4.7, null]}, "c": {"300 K": [0.048, 0.48, 4.7, null], "600 K": [0.047, 0.47, 4.6, null], "900 K": [0.046, 0.46, 4.5, null]}}, "fermi_level_above_the_conduction_band_bottom_eV": {"300 K": [-0.06, 0.01, 0.13, null], "600 K": [-0.18, -0.05, 0.12, null], "900 K": [-0.31, -0.13, 0.09, null]}, "conductivity_mass_in_electron_masses": {"300 K": [0.57, 0.57, 0.59, null], "600 K": [0.58, 0.59, 0.6, null], "900 K": [0.6, 0.6, 0.61, null]}, "seebeck_mass_in_electron_masses": {"300 K": [0.56, 0.57, 0.57, null], "600 K": [0.57, 0.57, 0.57, null], "900 K": [0.57, 0.57, 0.58, null]}, "highest_power_factor_over_relaxation_time_1e10_W_per_m_K2_s": {"300 K": 3.1, "600 K": 8.8, "900 K": 16}, "doping_at_that_power_factor_per_cm3": {"300 K": 4e+19, "600 K": 1e+20, "900 K": 2e+20}, "seebeck_coefficient_at_that_power_factor_microvolt_per_K": {"300 K": -130, "600 K": -131, "900 K": -134}, "gap_of_these_bands_eV": 7.75}, "ground_state": {"method": "r²SCAN", "program": "dft", "energy_above_hull_meV_per_atom": 13, "magnetic_order": "none"}, "notes_on_the_results": {"notes": ["The bands are r²SCAN's, corrected by a fit to HSE06's own levels at 52 k-points. Near the edges the fit misses a point that is left out of it by about 9 meV, on average.", "The bands have a gap of 7.75 eV, against a gap of 6.05 eV in r²SCAN with spin–orbit coupling.", "Within 0.3 eV of their bottom, the conduction bands have minima at Γ (one valley).", "A null Seebeck coefficient at one doping is where the Fermi level would lie over 0.5 eV beyond the gap, which wasn't calculated.", "The remaining notes are on the crystal's structure and ground state.", "Learned potentials relaxed some other structures of this formula and put them higher, and DFT didn't calculate them, so one may still be lower."], "on_the_method": {"known_error": "In our only tests with gaps over 1 eV in r²SCAN, on three oxides and TiCoSb, whose gaps reach 2.2 eV, it fell short of all 14 measured coefficients, typically by a third."}}, "run_times": {"this_property": ["r²SCAN+SOC single point with band energies, 6 runs (12 atoms, 75 k-points): from 7 s (bands at 6 k-points) to 14 s (bands at 52 k-points) on 16 vCPUs (AMD EPYC), summing to 63 s.", "Gaussian-process model of a hybrid's correction to the bands, 4 runs: 2 to 3 s each on 4 vCPUs (AMD EPYC), summing to 9 s.", "HSE06+SOC single point with band energies, 3 runs (12 atoms, 32 k-points, light settings): from 79 s (bands at 13 k-points) to 94 s (bands at 18 k-points) on 16 vCPUs (AMD EPYC), summing to 4.4 min.", "BoltzTraP2, band interpolation and Boltzmann transport (12 atoms, 15 bands, 97 irreducible k-points): 10 s on 4 vCPUs (AMD EPYC).", "BoltzTraP2, band interpolation and search for valleys (12 atoms, 15 bands, 97 irreducible k-points): 4 s on 4 vCPUs (AMD EPYC).", "Together these used 88 vCPU-minutes."]}}